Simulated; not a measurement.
{"formula": "InGeSbO6", "space_group": "P4_2nm", "property": "surface energy and band edges", "of": {"face": "(2 1 0)", "terminations": ["2 O, with O at 0.14 Å and InGeSb at 1.27 Å beneath it as cut", "3 O, with 2 O at 0.18 Å, O at 0.32 Å, InGeSb at 0.41 Å and 3 O at 0.82 Å beneath it as cut"]}, "method": {"name": "r²SCAN on a slab", "program": "dft"}, "notes": ["The cut isn't flat, but goes round some atoms.", "The cut breaks 4.1 Ge–O (1.92 Å), 4.1 In–O (2.11 Å) and 4.1 Sb–O (2.00 Å) bonds per nm², for the two new faces together.", "The slab's two sides differ, so its energy and stress are their means, and any pair of numbers is in the order of the terminations.", "The slab is bare and stoichiometric. A learned potential (PET-OMat) chose its cut.", "The values leave out spin–orbit coupling.", "The remaining notes are on the crystal's structure and ground state.", "The gap of an oxide of Zn, Cd, In or tetravalent Sn in r²SCAN is often half the real one."], "caution": "Some of these results are doubtful; see the notes after them.", "structure": {"cell": {"a": 4.662, "c": 9.251}, "sites": [["In", "2a", 0, 0, 0], ["Ge", "2a", 0, 0, 0.332], ["Sb", "2a", 0, 0, 0.667], ["O", "4c", 0.1801, 0.1801, 0.4937], ["O", "4c", 0.1976, 0.1976, 0.1817], ["O", "4c", 0.2089, 0.2089, 0.8224]], "relaxed_in": "r²SCAN", "starting_structure": "a calculated one from the Alexandria database", "slab": {"atoms": 144, "thickness_A": 16.7, "surface_cell": {"a": 9.25, "b": 10.43, "gamma": 90.0}}}, "values": {"mean_surface_energy_J_per_m2": null, "ionisation_energy_eV": null, "electron_affinity_eV": null}, "ground_state": {"method": "r²SCAN", "program": "dft", "energy_above_hull_meV_per_atom": 46, "magnetic_order": "none"}, "notes_on_the_results": {"notes": ["As cut, the slab has an electric field inside, from a polar cut or from charge that passes between its sides, and it wasn't relaxed. Another termination of this face needn't have one. Such a field tilts a slab's levels, and makes its energy depend on its thickness. So its figures are unreliable, and none is given as a value."], "on_the_method": {"known_error": "None applies, since it gives no value."}}, "run_times": {"this_property": ["The learned potential PET-OMat, first guess at the structure, which DFT may not use (18 atoms): 11 s on 4 vCPUs (AMD EPYC).", "The learned potential PET-OMat, screening and relaxations of candidate slabs, 4 runs (at most 128 atoms): from 70 s (1 face) to 6.1 min (13 faces) on 16 vCPUs, summing to 12 min.", "r²SCAN relaxation in a fixed cell, 4 runs (cell with vacuum): from 18 s (54 atoms, 8 k-points, 6 steps) to 2.1 min (90 atoms, 8 k-points, 5 steps) on 16 vCPUs, summing to 3.9 min.", "r²SCAN single point, 11 runs: from 12 s (72 atoms, 6 k-points, cell with vacuum) to 29 min (144 atoms, 36 k-points, cell with vacuum) on 16 vCPUs, summing to 44 min.", "r²SCAN single point, 6 runs: from 7 s (18 atoms, 96 k-points) to 88 s (18 atoms, 220 k-points) on 4 vCPUs, summing to 4.3 min.", "r²SCAN single point with band energies, 2 runs (cell with vacuum): 1.9 min (108 atoms, 20 k-points, bands at 14 k-points) and 3.3 min (90 atoms, 15 k-points, bands at 22 k-points) on 16 vCPUs.", "r²SCAN single point with band energies (18 atoms, 75 k-points, bands at 1 k-point): 17 s on 4 vCPUs (Intel Xeon).", "HSE06 single point, 3 runs: from 25 s (18 atoms, 75 k-points) to 98 s (72 atoms, 6 k-points, cell with vacuum) on 16 vCPUs, summing to 3.3 min.", "Together these used 19 vCPU-hours.", "These runs were for 4 cuts of its faces together."]}}